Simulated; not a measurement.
{"fragment": "CHCOH", "formula": "C2H2O", "face": "Ir(211)", "about": "Part of a network of reactions for the thermal atomic layer deposition of Ir on itself. The slab was cut from the crystal at rev-vdW-DF2's lattice (a = 3.859 Å), and is 8.5 Å thick, with its lowest 50% of atoms held. It has (111) terraces three atoms wide, between (100) steps. In rev-vdW-DF2's tests of this slab with Cl, CO and an adatom, a finer k-mesh than the energies' moved an energy of adsorption by up to 0.008 eV (0.4%), a wider cell (where the site was the same) by 0.009 eV (0.5%), and more held layers by 0.02 eV (1.2%), where the percentages are of those energies' mean size.", "method": "Plane-wave PAW DFT. rev-vdW-DF2 made the structures and vibrations, from starts that learned potentials proposed, and r²SCAN+rVV10, optB88-vdW and RPBE are single points on those structures. optB88-vdW is close kin to rev-vdW-DF2, so their agreement shows little, and RPBE has no dispersion, so it binds large fragments too weakly. A star marks what is adsorbed. Each fragment is alone in its cell on a clean face, where a film that grows is crowded and rough. Energies are electronic, with no zero-point energy unless they say so. The slab is Ir72, with its lowest 36 atoms held, in a cell of 1.09 nm² by 25 Å, with a dipole correction. Its k-mesh is 2×2 shifted for structures and 3×3 shifted for energies, which are extrapolated from a Gaussian smearing of 0.2 eV. Each energy had a search for lower electronic states. rev-vdW-DF2's also tested for a magnet, and the other methods have spin only where it found one. Free molecules and solids were relaxed in rev-vdW-DF2 too, in cells and meshes of their own, and each method has one cutoff for them and the slab. Atoms count as bonded within 1.22 times the sum of their covalent radii plus 0.1 Å, and hollows of different stacking aren't told apart. Wavenumbers are with the slab held still, so by the reduced mass the stretch of a bond to one of its atoms is too low, by up to about half where that atom is much the lighter.", "search": "The learned potential PET-MAD relaxed 112 starts, which were made by docking it at random sites. It then tried 64 changes to the lowest. Another learned potential relaxed 144 more starts. DFT relaxed 5 of the proposed structures.", "known_errors": ["Against 9 binding energies of H, O and small molecules on Ru, Rh and Ir, derived from measurements, the mean absolute error was 0.33 eV (29% of the mean size) in rev-vdW-DF2, 0.49 (43%) in r²SCAN+rVV10, 0.33 (29%) in optB88-vdW and 0.29 (25%) in RPBE. In rev-vdW-DF2, all of them were too strong. RPBE's error is mostly that of NH₃ and two alkanes, which it binds too weakly or not at all. In rev-vdW-DF2, 7 differences between them of over 0.2 eV (0.61 on average) were 25% off, and 100% had the right sign. So rev-vdW-DF2 missed our pass mark (0.2 eV and 25%, with differences under 50% off and 85% right in sign). Trends between faces are barely tested. No measured case had a halogen, a precursor or a large ligand, or was on Mo or a compound.", "A random 75 early fragments were searched again, about three times as hard and from another seed. In rev-vdW-DF2 that found a state over 0.1 eV lower (3% of a mean formation energy) in 6 of them, by at most 0.8 eV. The larger ones among them had had about 50 to 65 starts on PET-MAD, where later ones have 112."], "adsorption_energy_eV": {"reaction": "CHCOH(g) → CHCOH*", "rev-vdW-DF2": -4.09, "r²SCAN+rVV10": -4.55, "optB88-vdW": -3.9, "RPBE": -3.06, "range": "1.49 eV, 38% of their mean size (0.65 eV without RPBE)", "signs": "agree"}, "formation_energy_eV": {"reaction": "2 CH4(g) + H2O(g) → CHCOH* + 4 H2(g)", "rev-vdW-DF2": 1.41, "r²SCAN+rVV10": 1.44, "optB88-vdW": 1.53, "RPBE": 2.58, "range": "1.17 eV, 67% of their mean size (0.12 eV without RPBE)", "signs": "agree"}, "desorption": {"about": "Whole, by detailed balance with an ideal gas, assuming that every collision sticks with no barrier, on 15 sites a nm². It may react sooner. The adsorbate's atoms vibrate harmonically on a rigid slab, with imaginary modes and those under 50 cm⁻¹ raised to that, which understates the entropy of what is loosely bound.", "°C": [200, 300, 400], "rev-vdW-DF2_zero_point_change_on_adsorbing_eV": 0.1, "free_energy_of_adsorption_at_10_Pa_eV": {"rev-vdW-DF2": [-2.65, -2.36, -2.08], "r²SCAN+rVV10": [-3.11, -2.82, -2.54], "optB88-vdW": [-2.46, -2.18, -1.89], "RPBE": [-1.63, -1.34, -1.05]}, "log10_rate_constant_per_s": {"rev-vdW-DF2": [-24.2, -16.7, -11.5], "r²SCAN+rVV10": [-29.1, -20.8, -15.0], "optB88-vdW": [-22.2, -15.1, -10.1], "RPBE": [-13.3, -7.7, -3.9], "range": [15.8, 13.1, 11.1], "range_without_RPBE": [6.9, 5.7, 4.9]}}, "in_rev-vdW-DF2": {"bonded": "C to 2 Ir (×2)", "bonds_to_the_slab_Å": {"C1–Ir(s)": [2.08, 2.1], "C3–Ir(s)": [2.09, 2.15]}, "own_bonds_Å": {"C1–H2": 1.1, "C1–C3": 1.46, "C3–O4": 1.36, "O4–H5": 0.98}, "bader_charge_e": -0.26, "bader_charges_e": {"C1": -0.22, "H2": 0.08, "C3": 0.38, "O4": -1.06, "H5": 0.57}, "work_function_eV": {"clean": 5.53, "with_it": 5.37}, "d_band_centre_of_the_bonded_atoms_when_clean_eV": -2.06, "largest_move_of_a_slab_atom_Å": 0.14, "wavenumbers_cm-1": "150 182 308 368 393 448 517 675 824 994 1058 1184 1308 2988 3549", "poses_and_their_eV_above_it_on_the_structures_mesh": [["C to 2 Ir (×2)", 0.0], ["C to 2 Ir (×2)", 0.12], ["C to 1 Ir (×2)", 0.49]], "structure_Å": "C1 0.00 0.00 0.72; H2 0.68 0.01 1.58; C3 -1.14 0.92 0.74; O4 -1.25 1.71 1.84; H5 -2.04 2.28 1.73; Ir(s) 0.81 0.01 -1.22; Ir(s) -0.69 -1.82 -0.01; Ir(s) -1.30 1.73 -1.24; Ir(s) -2.80 -0.10 -0.01"}, "run_times": ["a search for a fragment's poses with the learned potential PET-MAD (77 atoms): 370 s on 16 vCPUs (AMD EPYC).", "relaxations with a learned potential, and not DFT (77 atoms): 28 s on one shared H100.", "rev-vdW-DF2 relaxation of a slab, 6 runs (72 to 77 atoms): 37 to 477 s each on 16 vCPUs (AMD EPYC, Intel Xeon).", "rev-vdW-DF2 single point on a slab, with a search for lower electronic states, 3 runs (72 to 77 atoms): 23 to 975 s each on 16 vCPUs (AMD EPYC, Intel Xeon).", "r²SCAN+rVV10 single point on a slab, with a search for lower electronic states, 2 runs (72 to 77 atoms): 120 to 162 s each on 16 vCPUs (AMD EPYC).", "optB88-vdW single point on a slab, with a search for lower electronic states, 2 runs (72 to 77 atoms): 48 to 179 s each on 16 vCPUs (AMD EPYC, Intel Xeon).", "RPBE single point on a slab, with a search for lower electronic states, 2 runs (72 to 77 atoms): 37 to 51 s each on 16 vCPUs (AMD EPYC).", "rev-vdW-DF2 force constants of an adsorbate by finite differences in the DFT code (77 atoms): 572 s on 16 vCPUs (AMD EPYC)."]}